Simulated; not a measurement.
{"subject": "GaSb with N on 3.12% of the Sb sites (5.5×10²⁰ cm⁻³)", "series": ["Dopants on 3.12% of the Sb sites of GaSb (5.5×10²⁰ cm⁻³)", "N on Sb in GaSb"], "host": {"name": "GaSb", "space_group": "F-43m", "conventional_vectors_ang": {"a": [0.0, 0.0, -6.105], "b": [0.0, 6.105, 0.0], "c": [6.105, 0.0, 0.0]}, "about": "Its lattice was relaxed beforehand in our DFT code, with r²SCAN+rVV10.", "conduction_edge_at": "Γ", "valence_edge_at": "Γ"}, "cell": {"about": "One neutral dopant in a periodic cell with the undoped lattice, so the dopants form an ordered array, all of them substitutional, with no pairs, clusters or compensating defects. It doesn't show whether so much can be dissolved, or how much of it would be active in a real sample. In particular, one neutral dopant can't form a negative DX centre by taking another's electron.", "formula": "Ga32Sb31N", "nearest_dopants_apart_ang": 12.2, "vectors_ang": [[12.209, 0.0, 0.0], [0.0, 12.209, 0.0], [0.0, 0.0, 12.209]]}, "structure": {"method": "r²SCAN in VASP 6.6.1 (our patched build), on a k-mesh of 3×3×3, through Γ, with our own optimiser. PBEsol first relaxed 6 starts with no symmetry in a cell of 64 atoms: the dopant on its site, with its neighbours moved out or in, with a bond broken in either of two ways, and shaken. r²SCAN then relaxed the lowest few there, each with the symmetry that it nearly had, and the best once more with no symmetry and a bond stretched. A form with less symmetry is taken only if it's lower by about 0.03 eV. In r²SCAN, a dopant whose valence differs from the replaced atom's began with a moment, and unless one is given lost it, or was lower without it. A hybrid's own relaxation, which wasn't run, might trap a carrier that this leaves free.", "site": "Sb site, beside 4 Ga", "point_group": "-43m", "keeps_the_site's_symmetry": true, "dopant's_move_ang": 0.0, "bonds_ang": ["Ga 2.097", "Ga 2.097", "Ga 2.097", "Ga 2.097"], "the_replaced_atom's_bonds_ang": ["Ga 2.643", "Ga 2.643", "Ga 2.643", "Ga 2.643"], "atoms_near_the_dopant_ang": ["N 0.000 0.000 0.000", "Ga -1.211 -1.211 -1.211", "Ga 1.211 1.211 -1.211", "Ga 1.211 -1.211 1.211", "Ga -1.211 1.211 1.211", "Sb 0.000 2.952 2.952", "Sb 0.000 2.952 -2.952", "Sb 0.000 -2.952 2.952", "Sb 0.000 -2.952 -2.952", "Sb 2.951 0.000 2.952", "Sb 2.951 0.000 -2.952", "Sb 2.951 2.952 0.000", "Sb 2.951 -2.952 0.000", "Sb -2.952 0.000 2.952", "Sb -2.952 0.000 -2.952", "Sb -2.952 2.952 0.000", "Sb -2.952 -2.952 0.000"]}, "lattice_strain": {"method": "r²SCAN in VASP 6.6.1 (our patched build): the doped cell's stress, less the undoped cell's and corrected for the plane waves' cutoff and the forces left on its atoms, over the host's stiffness. This is the strain that would free the cell, to first order, averaged over the dopant's orientations. It includes the free carriers' own effect. The bands below are at the undoped lattice, and the gap's further change is the undoped host's under this strain, in r²SCAN.", "known_error": "Against measured lattices, for 17 dopants in Si, Ge, diamond, GaAs, GaSb and two oxides, the median error in the strain over the dopants' density was 0.25 Å³, or 9%, with every sign right, which passed our check. In those oxides, Nb's in SrTiO₃ was 1% too large, and Sn's in In₂O₃ 37% too small. It has no layered host.", "mean_linear_strain_percent": -0.795, "linear_strain_over_the_dopants'_density_ang3": -14.48, "gap's_further_change_eV": 0.182}, "bands": {"method": "Each method is a self-consistent run in VASP 6.6.1 (our patched build) on the structure above, with a Gaussian smearing of 0.08 eV and no spin–orbit coupling. Our own script unfolds its orbitals by projecting them on the host's Bloch states. A doped cell's band edge is where most of the weight of the host's edge state has gone, so the dopant's own states may lie in the gap beyond it. Where the dopant splits degenerate states, an edge or valley is the mean of those that fold onto one k-point of the cell. Changes are from the same cell with no dopant, and an edge's own shift is against the mean potential at the cores of the host's atoms beyond the dopant's neighbours. A share on an atom is that of the weight within all the atoms' spheres. Carriers count as free where over half of their orbital (or 35%, if that gives a whole number of them) lies on the host's few states nearest the edge, or nearly all on its nearest dozen, and the edge itself holds some. Two filled orbitals that share one such state evenly count as one. The plane waves reach 430 eV, with the PAW files Ga_d_GW, N_GW and Sb_GW. Levels are from the doped cell's valence edge, and their ranges are over the k-points that were run. The dopant's own are the states with over a quarter of their weight on it, within the energies that were looked at. For these levels, an edge that isn't well defined is taken as the undoped cell's, aligned by the potential at the cores, or, in a cell with no free carriers or partly filled band, as its lowest empty level, if that is higher.", "known_error": "For 11 isovalent dopants in tetrahedral hosts and In₂O₃, HSE06's change of gap, with the lattice free, always had the measured sign, and a median error of 0.02 eV, or 18% (15 to 34% in the meta-GGAs). It missed our check on the differences between one host's dopants. In our tests on F in ZnO and Al in Si, a cutoff of 620 eV with finer grids moved the meta-GGAs' change of gap, Fermi level and mass by at most 1%. For Al in 54 atoms of Si, a finer k-mesh moved HSE06's by 3%, 1% and under 1%. The array's shape matters. For 147 dopants in two shapes of cell, scaled to one concentration, r²SCAN's change of gap differed by a median of 0.012 eV (28% of it), and for one in ten by over 0.04 eV, or more than its own size. ", "r²SCAN, a meta-GGA": {"k_mesh": "5×5×5, through Γ", "spin": "It was run without spin.", "outcome": "It adds no carriers of its own, but the cell has no gap, and so is a semimetal.", "conduction_edge": {"note": "It isn't well defined, since the dopant spreads its weight over levels that lie well apart.", "split_between": [{"shift_eV": -0.847, "weight_percent": 39}, {"shift_eV": 0.16, "weight_percent": 45}]}, "valence_edge": {"shift_eV": -0.054, "weight_kept_percent": 91, "on_the_dopant_percent": 1.2}, "gap_between_the_cell's_filled_and_empty_bands_at_the_k_points_run_eV": 0.0, "next_valleys": [{"band": "conduction", "at": "L", "from_the_edge_when_undoped_eV": 0.194, "change_eV": null}, {"band": "conduction", "at": "0.81 of the way from Γ to X", "from_the_edge_when_undoped_eV": 0.557, "change_eV": null}]}, "TASK, a meta-GGA made for band gaps": {"k_mesh": "5×5×5, through Γ", "spin": "It was run without spin.", "outcome": "It gives no free carriers.", "conduction_edge": {"note": "It isn't well defined, since the dopant spreads its weight over levels that lie well apart.", "split_between": [{"shift_eV": -0.905, "weight_percent": 40}, {"shift_eV": 0.191, "weight_percent": 44}, {"shift_eV": 1.276, "weight_percent": 8}]}, "valence_edge": {"shift_eV": -0.054, "weight_kept_percent": 91, "on_the_dopant_percent": 1.1}, "gap_between_the_cell's_filled_and_empty_bands_at_the_k_points_run_eV": 0.04, "next_valleys": [{"band": "conduction", "at": "L", "from_the_edge_when_undoped_eV": 0.225, "change_eV": null}, {"band": "conduction", "at": "0.81 of the way from Γ to X", "from_the_edge_when_undoped_eV": 0.684, "change_eV": null}], "impurity_bands_in_the_gap": [{"mean_eV": 0.85, "range_eV": [0.04, 1.09], "filled_percent": 1, "on_the_dopant_percent": 7, "on_its_neighbours_percent": 22, "can_hold_electrons": 2}], "energies_looked_at_eV": [-1.2, 2.6]}, "LAK, a meta-GGA made for gaps and bonding": {"k_mesh": "5×5×5, through Γ", "spin": "It was run without spin.", "outcome": "It adds no carriers of its own, but the cell has no gap, and so is a semimetal.", "conduction_edge": {"note": "It isn't well defined, since the dopant spreads its weight over levels that lie well apart.", "split_between": [{"shift_eV": -0.901, "weight_percent": 36}, {"shift_eV": 0.122, "weight_percent": 47}, {"shift_eV": 1.282, "weight_percent": 7}]}, "valence_edge": {"shift_eV": -0.049, "weight_kept_percent": 91, "on_the_dopant_percent": 1.1}, "gap_between_the_cell's_filled_and_empty_bands_at_the_k_points_run_eV": 0.0, "next_valleys": [{"band": "conduction", "at": "L", "from_the_edge_when_undoped_eV": 0.126, "change_eV": null}, {"band": "conduction", "at": "0.81 of the way from Γ to X", "from_the_edge_when_undoped_eV": 0.455, "change_eV": null}], "impurity_bands_in_the_gap": [{"mean_eV": 0.68, "range_eV": [0.0, 0.92], "filled_percent": 1, "on_the_dopant_percent": 7, "on_its_neighbours_percent": 21, "can_hold_electrons": 2}], "energies_looked_at_eV": [-1.2, 2.2]}, "no_result": {"HSE06": "It wasn't run in this cell."}}, "run_times": ["PBEsol relaxation of a doped cell in VASP, 6 runs (64 atoms): 235 to 872 s each on 16 vCPUs (AMD EPYC, Intel Xeon).", "r²SCAN relaxation of a doped cell in VASP, 3 runs (64 atoms): 931 to 3,372 s each on 32 vCPUs (AMD EPYC).", "r²SCAN stress of the doped cell in VASP (64 atoms): 3,513 s on 32 vCPUs (AMD EPYC).", "r²SCAN stress of the undoped cell in VASP (64 atoms): 1,330 s on 32 vCPUs (Intel Xeon).", "r²SCAN bands of the doped cell in VASP (64 atoms): 1,837 s on 32 vCPUs (AMD EPYC).", "r²SCAN bands of the undoped cell in VASP (64 atoms): 1,510 s on 32 vCPUs (AMD EPYC).", "TASK bands of the doped cell in VASP (64 atoms): 2,103 s on 32 vCPUs (AMD EPYC).", "TASK bands of the undoped cell in VASP (64 atoms): 1,824 s on 32 vCPUs (AMD EPYC).", "LAK bands of the doped cell in VASP (64 atoms): 2,466 s on 32 vCPUs (AMD EPYC).", "LAK bands of the undoped cell in VASP (64 atoms): 1,445 s on 32 vCPUs (Intel Xeon)."]}